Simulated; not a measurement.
{"formula": "Mo2O2(PO4)(P2O7)", "space_group": "C2/c", "property": "effective masses", "method": {"name": "r²SCAN+U without spin–orbit coupling or phonons, as the bare bands' conductivity masses, averaged over each edge's carriers at 300 K", "program": "The DFT code and BoltzTraP2 26.3.1"}, "notes": ["A carrier's mass is the harmonic mean over directions.", "The distance to the next band is the least at one k-point, among the states within 0.1 eV of the edge.", "A density-of-states mass is that of one band with both spins which would hold as many carriers.", "The moments are held in their order, which a real crystal may have lost at 300 K. Another order, even of nearly the same energy, can halve or double a heavy mass.", "Values are capped at 50 mₑ. A heavier mass is only rough, and the interpolation's noise can make it far too light.", "These masses can depend strongly on the U, and with the same U two codes differed by a quarter in one of our tests. Real carriers in such a crystal may hop as small polarons, which are left out.", "Coordinates of k are in the reciprocal axes of the conventional cell.", "The remaining notes are on the crystal's structure and ground state.", "r²SCAN+U can choose the wrong magnetic order, or give one to a crystal that really has none."], "caution": "Some of these results are doubtful; see the notes after them.", "structure": {"cell": {"a": 10.637, "b": 14.783, "c": 8.86, "beta": 125.79}, "sites": [["Mo", "8f", 0.2461, 0.0917, 0.1707], ["P", "4e", 0, 0.0078, 0.25], ["P", "8f", 0.0522, 0.2867, 0.9359], ["O", "4e", 0, 0.7668, 0.25], ["O", "8f", 0.066, 0.0511, 0.9223], ["O", "8f", 0.0936, 0.3361, 0.6104], ["O", "8f", 0.1136, 0.2192, 0.0877], ["O", "8f", 0.1285, 0.0671, 0.2735], ["O", "8f", 0.1564, 0.4953, 0.2697], ["O", "8f", 0.1716, 0.3562, 0.9651]], "relaxed_in": "r²SCAN+U (U = 2.7 eV on Mo)", "starting_structure": "a calculated one from the Materials Project"}, "values": {"electron_mass_mₑ": 4.1, "electron_masses_by_direction_mₑ": {"at 11° from the normal to the bc plane": 1.4, "along b": "over 50", "at 11° from c": "over 50"}, "electron_density_of_states_mass_mₑ": 7.4, "effective_density_of_conduction_states_at_300_K_per_cm3": 5.1e+20, "conduction_bottom_at": "Γ", "distance_to_the_next_conduction_band_of_its_spin_eV": 0.0, "distance_to_the_conduction_bottom_of_the_other_spin_eV": 1.88, "hole_mass_mₑ": 2.5, "hole_masses_by_direction_mₑ": {"at 10° from the normal to the bc plane": 0.9, "at 10° from c": 11, "along b": "over 50"}, "hole_density_of_states_mass_mₑ": 3.8, "effective_density_of_valence_states_at_300_K_per_cm3": 1.9e+20, "valence_top_at": "zone-boundary point k = (0.5, 0.5, 0)", "distance_to_the_next_valence_band_of_its_spin_eV": 0.1, "distance_to_the_valence_top_of_the_other_spin_eV": 1.5}, "ground_state": {"method": "r²SCAN+U", "program": "dft", "energy_above_hull_meV_per_atom": 21, "magnetic_order": "ferromagnetic", "kind_of_order_is_decided_in_this_method": false}, "notes_on_the_results": {"notes": ["The conduction band comes within 0.02 eV of its bottom at the zone-boundary point k = (0.5, 0.5, 0) too.", "Electrons, whose edge lies at Γ: 1.42 mₑ at 11° from the normal to the bc plane, 60 along b and 140 at 11° from c, with a harmonic mean of 4.12. Their band comes within 0.02 eV of that edge at the zone-boundary point k = (0.5, 0.5, 0), where the gap counts as direct. Their density-of-states mass, that of one band with both spins which would hold as many carriers as all their valleys do, is 7.43 mₑ. At the edge's own wavevector, the next band of its spin lies 0.16 eV higher. Among the states within 0.1 eV of the edge, that vertical distance falls to zero. The other spin's edge lies about 1.88 eV higher.", "Holes, whose edge lies at the zone-boundary point k = (0.5, 0.5, 0): 0.90 mₑ at 10° from the normal to the bc plane, 10.6 at 10° from c and 150 along b, with a harmonic mean of 2.46. Their density-of-states mass, that of one band with both spins which would hold as many carriers as all their valleys do, is 3.84 mₑ. At the edge's own wavevector, the next band of its spin lies 0.30 eV lower. Among the states within 0.1 eV of the edge, that vertical distance falls to about 0.10 eV. The other spin's edge lies about 1.50 eV lower.", "The real crystal may be a metal, without these band edges.", "The remaining notes are on the crystal's structure and ground state.", "The crystal lies 21 meV per atom above another structure of this formula, one from the Materials Project in space group P2_1/c.", "The magnetic order is undecided, since the lowest states are too close to rank with confidence.", "Where a spin is spread over several atoms, as here, the gap in r²SCAN+U was mostly from a tenth to nearly all of HSE06's in our tests."], "on_the_method": {"known_error": "We have no test on magnets or on bands as narrow as its electrons', whose masses depend strongly on the functional and the U, and whose real carriers often hop as small polarons."}}, "run_times": {"this_property": ["r²SCAN+U single point with band energies, 7 runs (36 atoms, 80 k-points, spin-polarised): from 49 s (bands at 26 k-points) to 3.7 min (bands at 320 k-points) on 16 vCPUs (Intel Xeon), summing to 15 min.", "BoltzTraP2, band interpolation and Boltzmann transport (36 atoms, 4 bands, 511 irreducible k-points): 14 s on 4 vCPUs (AMD EPYC).", "Together these used 4.1 vCPU-hours."]}}